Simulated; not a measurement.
{"series": "ZrO2 with n Sr on cation sites and n anion vacancies, in a cell of 32 formula units, as a (111) film at 0% strain", "what_changes": "the number n", "about": "These values are gathered from the members' own records, and the series may have further members that aren't given here. A pair of members is compared in the methods that have both. The methods disagree on it if two put it in opposite orders, each by more than any stated margin, and it's otherwise too close to tell if one is within that margin. Signs are counted likewise. A percentage is null where the mean size is within the margin. Agreement between methods doesn't show that they're right.", "quantities": [{"quantity": "the monoclinic (P2₁/c) phase's energy over that of the polar phase in the film's named orientation, in meV per formula unit", "methods_and_checks": ["DFT, from structures that the learned potential PET-MAD proposed. Each semilocal functional has its own relaxations, and any other method is a single point on those of r²SCAN+rVV10. A film is a bulk cell, strained from its own composition's stress-free polar phase. This phase takes its lowest orientation on that plane in r²SCAN+rVV10, while the polar one that it's set against isn't turned. The other methods mostly keep that orientation, which needn't be their lowest. The nearest checks against measurements follow, for r²SCAN+rVV10. The tetragonal phase's energy over the monoclinic's at 0 K, against the heats of that change in hot HfO2 and ZrO2: 28% too high on 2 values (mark 30%); the change is 98% off. This missed our marks. Whether the dopants with which one lab found a high remanent polarisation (Y, La, Sr, Ba, Nd, Sm and Er) favour polar over monoclinic HfO2, at 6.25%, more than those with a low one (Al, Ga, In, Mg, Co and Ni): 42 of 42 pairs go the right way. This met our marks. The order within either group wasn't tested. Which way HfO2's phases move with more Y, Sr, Ba, Mg or Ce, against experiment: 5 of 6 go the right way. This met our marks. The wrong one is Mg's."], "members": [{"member": "n = 0 (Zr32O64)", "note": "Its own record lists a doubt. The cell that is listed as the monoclinic phase is strongly distorted, and lies 37% of the way to the tetragonal phase.", "r²SCAN": 27.6, "PBEsol": 36.7, "LDA": 58.0, "HSE06": 16.1}, {"member": "n = 1 (Zr31SrO63)", "r²SCAN+rVV10": 57.3, "r²SCAN": 57.7, "PBEsol": 52.4, "LDA": 57.5, "HSE06": 62.9}, {"member": "n = 2 (Zr30Sr2O62)", "note": "No value, as the monoclinic phase relaxed to a structure nearer to the tetragonal phase."}]}, {"quantity": "the tetragonal (P4₂/nmc) phase's energy over that of the polar phase in the film's named orientation, in meV per formula unit", "methods_and_checks": ["DFT, from structures that the learned potential PET-MAD proposed. Each semilocal functional has its own relaxations, and any other method is a single point on those of r²SCAN+rVV10. A film is a bulk cell, strained from its own composition's stress-free polar phase. This phase takes its lowest orientation on that plane in r²SCAN+rVV10, while the polar one that it's set against isn't turned. The other methods mostly keep that orientation, which needn't be their lowest. The nearest checks against measurements follow, for r²SCAN+rVV10. The tetragonal phase's energy over the monoclinic's at 0 K, against the heats of that change in hot HfO2 and ZrO2: 28% too high on 2 values (mark 30%); the change is 98% off. This missed our marks. Whether the dopants with which one lab found a high remanent polarisation (Y, La, Sr, Ba, Nd, Sm and Er) favour polar over monoclinic HfO2, at 6.25%, more than those with a low one (Al, Ga, In, Mg, Co and Ni): 42 of 42 pairs go the right way. This met our marks. The order within either group wasn't tested. Which way HfO2's phases move with more Y, Sr, Ba, Mg or Ce, against experiment: 5 of 6 go the right way. This met our marks. The wrong one is Mg's."], "members": [{"member": "n = 0 (Zr32O64)", "r²SCAN+rVV10": 27.8, "r²SCAN": 31.0, "PBEsol": 27.1, "LDA": 12.6, "HSE06": 32.5}, {"member": "n = 1 (Zr31SrO63)", "r²SCAN+rVV10": 18.5, "r²SCAN": 21.7, "PBEsol": 17.7, "LDA": 4.0, "HSE06": 22.2}, {"member": "n = 2 (Zr30Sr2O62)", "r²SCAN": -4.0, "PBEsol": -10.5, "LDA": -28.2, "HSE06": -4.5}]}, {"quantity": "the best-oriented polar phase's energy over that of the polar phase in the film's named orientation, in meV per formula unit", "methods_and_checks": ["DFT, from structures that the learned potential PET-MAD proposed. Each semilocal functional has its own relaxations, and any other method is a single point on those of r²SCAN+rVV10. A film is a bulk cell, strained from its own composition's stress-free polar phase. This phase takes its lowest orientation on that plane in r²SCAN+rVV10, while the polar one that it's set against isn't turned. The other methods mostly keep that orientation, which needn't be their lowest. The nearest checks against measurements follow, for r²SCAN+rVV10. The tetragonal phase's energy over the monoclinic's at 0 K, against the heats of that change in hot HfO2 and ZrO2: 28% too high on 2 values (mark 30%); the change is 98% off. This missed our marks. Whether the dopants with which one lab found a high remanent polarisation (Y, La, Sr, Ba, Nd, Sm and Er) favour polar over monoclinic HfO2, at 6.25%, more than those with a low one (Al, Ga, In, Mg, Co and Ni): 42 of 42 pairs go the right way. This met our marks. The order within either group wasn't tested. Which way HfO2's phases move with more Y, Sr, Ba, Mg or Ce, against experiment: 5 of 6 go the right way. This met our marks. The wrong one is Mg's."], "members": [{"member": "n = 0 (Zr32O64)", "r²SCAN+rVV10": 0.0, "r²SCAN": 0.0, "PBEsol": 0.0, "LDA": 0.0, "HSE06": 0.0}, {"member": "n = 1 (Zr31SrO63)", "r²SCAN+rVV10": 0.0, "r²SCAN": 0.0, "PBEsol": 0.0, "LDA": 0.0, "HSE06": 0.0}, {"member": "n = 2 (Zr30Sr2O62)", "r²SCAN+rVV10": 0.0, "r²SCAN": 0.0, "PBEsol": 0.0, "LDA": 0.0, "HSE06": 0.0}], "agreement": {"margin": 2.0, "all methods": {"on_each_member's_sign": {"agree": 0, "disagree": 0, "too_close_to_tell": 3}, "on_each_pair's_order": {"agree": 0, "disagree": 0, "too_close_to_tell": 3}}, "r²SCAN against r²SCAN+rVV10": {"on_each_member's_sign": {"agree": 0, "disagree": 0, "too_close_to_tell": 3}, "on_each_pair's_order": {"agree": 0, "disagree": 0, "too_close_to_tell": 3}, "mean_difference": 0.0, "mean_absolute_difference_as_percent_of_the_mean_size": null, "mean_absolute_difference_in_changes_between_members_as_percent_of_their_mean_size": null}, "PBEsol against r²SCAN+rVV10": {"on_each_member's_sign": {"agree": 0, "disagree": 0, "too_close_to_tell": 3}, "on_each_pair's_order": {"agree": 0, "disagree": 0, "too_close_to_tell": 3}, "mean_difference": 0.0, "mean_absolute_difference_as_percent_of_the_mean_size": null, "mean_absolute_difference_in_changes_between_members_as_percent_of_their_mean_size": null}, "LDA against r²SCAN+rVV10": {"on_each_member's_sign": {"agree": 0, "disagree": 0, "too_close_to_tell": 3}, "on_each_pair's_order": {"agree": 0, "disagree": 0, "too_close_to_tell": 3}, "mean_difference": 0.0, "mean_absolute_difference_as_percent_of_the_mean_size": null, "mean_absolute_difference_in_changes_between_members_as_percent_of_their_mean_size": null}, "HSE06 against r²SCAN+rVV10": {"on_each_member's_sign": {"agree": 0, "disagree": 0, "too_close_to_tell": 3}, "on_each_pair's_order": {"agree": 0, "disagree": 0, "too_close_to_tell": 3}, "mean_difference": 0.0, "mean_absolute_difference_as_percent_of_the_mean_size": null, "mean_absolute_difference_in_changes_between_members_as_percent_of_their_mean_size": null}}}, {"quantity": "the polar phase's gap, in eV", "methods_and_checks": ["DFT, from structures that the learned potential PET-MAD proposed. Each semilocal functional has its own relaxations, and any other method is a single point on those of r²SCAN+rVV10. A film is a bulk cell, strained from its own composition's stress-free polar phase. The gap counts a defect's level. The nearest checks against measurements follow. The HSE06 gap, against a film of Hf0.5Zr0.5O2: 6% too high on 1 value (mark 10%). This met our marks."], "members": [{"member": "n = 0 (Zr32O64)", "r²SCAN+rVV10": 4.4, "r²SCAN": 4.4, "PBEsol": 3.87, "LDA": 3.9, "HSE06": 5.52}, {"member": "n = 1 (Zr31SrO63)", "r²SCAN+rVV10": 3.96, "r²SCAN": 4.0, "PBEsol": 3.51, "LDA": 3.49, "HSE06": 5.07}, {"member": "n = 2 (Zr30Sr2O62)", "r²SCAN+rVV10": 3.94, "r²SCAN": 3.99, "PBEsol": 3.49, "LDA": 3.46, "HSE06": 5.04}], "agreement": {"margin": 0.03, "all methods": {"on_each_member's_sign": {"agree": 3, "disagree": 0}, "on_each_pair's_order": {"agree": 2, "disagree": 0, "too_close_to_tell": 1}}, "r²SCAN against r²SCAN+rVV10": {"on_each_member's_sign": {"agree": 3, "disagree": 0}, "on_each_pair's_order": {"agree": 2, "disagree": 0, "too_close_to_tell": 1}, "mean_difference": 0.03, "mean_absolute_difference_as_percent_of_the_mean_size": 0.7, "mean_absolute_difference_in_changes_between_members_as_percent_of_their_mean_size": 10.9}, "PBEsol against r²SCAN+rVV10": {"on_each_member's_sign": {"agree": 3, "disagree": 0}, "on_each_pair's_order": {"agree": 2, "disagree": 0, "too_close_to_tell": 1}, "mean_difference": -0.477, "mean_absolute_difference_as_percent_of_the_mean_size": 11.6, "mean_absolute_difference_in_changes_between_members_as_percent_of_their_mean_size": 17.4}, "LDA against r²SCAN+rVV10": {"on_each_member's_sign": {"agree": 3, "disagree": 0}, "on_each_pair's_order": {"agree": 2, "disagree": 0, "too_close_to_tell": 1}, "mean_difference": -0.483, "mean_absolute_difference_as_percent_of_the_mean_size": 11.8, "mean_absolute_difference_in_changes_between_members_as_percent_of_their_mean_size": 6.5}, "HSE06 against r²SCAN+rVV10": {"on_each_member's_sign": {"agree": 3, "disagree": 0}, "on_each_pair's_order": {"agree": 2, "disagree": 0, "too_close_to_tell": 1}, "mean_difference": 1.11, "mean_absolute_difference_as_percent_of_the_mean_size": 27.1, "mean_absolute_difference_in_changes_between_members_as_percent_of_their_mean_size": 4.3}}}, {"quantity": "the barrier to uniform reversal by the tetragonal structure, in meV per formula unit", "methods_and_checks": ["DFT, from structures that the learned potential PET-MAD proposed. Each semilocal functional has its own relaxations, and any other method is a single point on those of r²SCAN+rVV10. A film is a bulk cell, strained from its own composition's stress-free polar phase. A barrier is its top over the starting state, so it leaves out the larger climb from any lower structure on the way. Barriers have no measured values. The nearest checks against measurements follow, for r²SCAN+rVV10. The steepest slope of a uniform reversal's energy against its polarisation, on the route where it's least, against the coercive fields along c of (111) HfO2 films with Ce, Y or Zr: 7.7 times as large on 5 values (mark 50%). This missed our marks. Films switch by nuclei and moving walls."], "members": [{"member": "n = 0 (Zr32O64)", "r²SCAN+rVV10": 42.7, "r²SCAN": 41.2, "PBEsol": 42.0, "LDA": 39.8, "HSE06": 41.2}, {"member": "n = 1 (Zr31SrO63)", "r²SCAN+rVV10": 39.7, "r²SCAN": 37.8, "PBEsol": 37.6, "LDA": 35.0, "HSE06": 36.0}, {"member": "n = 2 (Zr30Sr2O62)", "note": "No value, as the reversed state relaxed to a structure nearer to the tetragonal phase."}], "agreement": {"margin": 2.0, "all methods": {"on_each_member's_sign": {"agree": 2, "disagree": 0}, "on_each_pair's_order": {"agree": 1, "disagree": 0}}, "r²SCAN against r²SCAN+rVV10": {"on_each_member's_sign": {"agree": 2, "disagree": 0}, "on_each_pair's_order": {"agree": 1, "disagree": 0}, "mean_difference": -1.7, "mean_absolute_difference_as_percent_of_the_mean_size": 4.1, "mean_absolute_difference_in_changes_between_members_as_percent_of_their_mean_size": 13.3}, "PBEsol against r²SCAN+rVV10": {"on_each_member's_sign": {"agree": 2, "disagree": 0}, "on_each_pair's_order": {"agree": 1, "disagree": 0}, "mean_difference": -1.4, "mean_absolute_difference_as_percent_of_the_mean_size": 3.4, "mean_absolute_difference_in_changes_between_members_as_percent_of_their_mean_size": 46.7}, "LDA against r²SCAN+rVV10": {"on_each_member's_sign": {"agree": 2, "disagree": 0}, "on_each_pair's_order": {"agree": 1, "disagree": 0}, "mean_difference": -3.8, "mean_absolute_difference_as_percent_of_the_mean_size": 9.2, "mean_absolute_difference_in_changes_between_members_as_percent_of_their_mean_size": 60.0}, "HSE06 against r²SCAN+rVV10": {"on_each_member's_sign": {"agree": 2, "disagree": 0}, "on_each_pair's_order": {"agree": 1, "disagree": 0}, "mean_difference": -2.6, "mean_absolute_difference_as_percent_of_the_mean_size": 6.3, "mean_absolute_difference_in_changes_between_members_as_percent_of_their_mean_size": 73.3}}}, {"quantity": "the barrier to uniform reversal across the cation planes, in meV per formula unit", "methods_and_checks": ["DFT, from structures that the learned potential PET-MAD proposed. Each semilocal functional has its own relaxations, and any other method is a single point on those of r²SCAN+rVV10. A film is a bulk cell, strained from its own composition's stress-free polar phase. A barrier is its top over the starting state, so it leaves out the larger climb from any lower structure on the way. Barriers have no measured values. The nearest checks against measurements follow, for r²SCAN+rVV10. The steepest slope of a uniform reversal's energy against its polarisation, on the route where it's least, against the coercive fields along c of (111) HfO2 films with Ce, Y or Zr: 7.7 times as large on 5 values (mark 50%). This missed our marks. Films switch by nuclei and moving walls."], "members": [{"member": "n = 0 (Zr32O64)", "r²SCAN+rVV10": 133.0, "r²SCAN": 145.4, "PBEsol": 138.3, "LDA": 137.2, "HSE06": 166.5}, {"member": "n = 1 (Zr31SrO63)", "r²SCAN+rVV10": 129.5, "r²SCAN": 140.1, "PBEsol": 132.9, "LDA": 132.5, "HSE06": 158.6}, {"member": "n = 2 (Zr30Sr2O62)", "r²SCAN+rVV10": 120.0, "r²SCAN": 128.5, "PBEsol": 122.0, "LDA": 123.2, "HSE06": 144.1}], "agreement": {"margin": 2.0, "all methods": {"on_each_member's_sign": {"agree": 3, "disagree": 0}, "on_each_pair's_order": {"agree": 3, "disagree": 0}}, "r²SCAN against r²SCAN+rVV10": {"on_each_member's_sign": {"agree": 3, "disagree": 0}, "on_each_pair's_order": {"agree": 3, "disagree": 0}, "mean_difference": 10.5, "mean_absolute_difference_as_percent_of_the_mean_size": 8.2, "mean_absolute_difference_in_changes_between_members_as_percent_of_their_mean_size": 30.0}, "PBEsol against r²SCAN+rVV10": {"on_each_member's_sign": {"agree": 3, "disagree": 0}, "on_each_pair's_order": {"agree": 3, "disagree": 0}, "mean_difference": 3.57, "mean_absolute_difference_as_percent_of_the_mean_size": 2.8, "mean_absolute_difference_in_changes_between_members_as_percent_of_their_mean_size": 25.4}, "LDA against r²SCAN+rVV10": {"on_each_member's_sign": {"agree": 3, "disagree": 0}, "on_each_pair's_order": {"agree": 3, "disagree": 0}, "mean_difference": 3.47, "mean_absolute_difference_as_percent_of_the_mean_size": 2.7, "mean_absolute_difference_in_changes_between_members_as_percent_of_their_mean_size": 9.2}, "HSE06 against r²SCAN+rVV10": {"on_each_member's_sign": {"agree": 3, "disagree": 0}, "on_each_pair's_order": {"agree": 3, "disagree": 0}, "mean_difference": 28.9, "mean_absolute_difference_as_percent_of_the_mean_size": 22.7, "mean_absolute_difference_in_changes_between_members_as_percent_of_their_mean_size": 72.3}}}, {"quantity": "the barrier on the lowest free path found, in meV per formula unit", "methods_and_checks": ["DFT, from structures that the learned potential PET-MAD proposed. Each semilocal functional has its own relaxations, and any other method is a single point on those of r²SCAN+rVV10. A film is a bulk cell, strained from its own composition's stress-free polar phase. A barrier is its top over the starting state, so it leaves out the larger climb from any lower structure on the way. On a free path the rows of atoms needn't reverse in step, so its barrier depends on the cell's size. The main method is r²SCAN+rVV10. The other methods have only the saddle that is highest in the main one. Barriers have no measured values. The nearest checks against measurements follow, for r²SCAN+rVV10. The steepest slope of a uniform reversal's energy against its polarisation, on the route where it's least, against the coercive fields along c of (111) HfO2 films with Ce, Y or Zr: 7.7 times as large on 5 values (mark 50%). This missed our marks. Films switch by nuclei and moving walls."], "members": [{"member": "n = 0 (Zr32O64)", "r²SCAN+rVV10": 42.4, "r²SCAN": 41.0, "PBEsol": 41.7, "LDA": 39.4, "HSE06": 40.9}, {"member": "n = 1 (Zr31SrO63)", "note": "Its own record lists a doubt. In LDA no saddle was found near the free path's top, so it has no value there.", "r²SCAN+rVV10": 31.8, "r²SCAN": 30.6, "PBEsol": 29.8, "HSE06": 28.8}, {"member": "n = 2 (Zr30Sr2O62)", "note": "Not every route had a reversed state to search towards.", "r²SCAN+rVV10": 23.4, "r²SCAN": 28.6, "PBEsol": 25.7, "LDA": 24.5, "HSE06": 34.6}], "agreement": {"margin": 2.0, "all methods": {"on_each_member's_sign": {"agree": 3, "disagree": 0}, "on_each_pair's_order": {"agree": 2, "disagree": 1}}, "r²SCAN against r²SCAN+rVV10": {"on_each_member's_sign": {"agree": 3, "disagree": 0}, "on_each_pair's_order": {"agree": 2, "disagree": 0, "too_close_to_tell": 1}, "mean_difference": 0.867, "mean_absolute_difference_as_percent_of_the_mean_size": 8.0, "mean_absolute_difference_in_changes_between_members_as_percent_of_their_mean_size": 34.7}, "PBEsol against r²SCAN+rVV10": {"on_each_member's_sign": {"agree": 3, "disagree": 0}, "on_each_pair's_order": {"agree": 3, "disagree": 0}, "mean_difference": -0.133, "mean_absolute_difference_as_percent_of_the_mean_size": 5.1, "mean_absolute_difference_in_changes_between_members_as_percent_of_their_mean_size": 22.6}, "HSE06 against r²SCAN+rVV10": {"on_each_member's_sign": {"agree": 3, "disagree": 0}, "on_each_pair's_order": {"agree": 2, "disagree": 1}, "mean_difference": 2.23, "mean_absolute_difference_as_percent_of_the_mean_size": 16.1, "mean_absolute_difference_in_changes_between_members_as_percent_of_their_mean_size": 74.7}, "LDA against r²SCAN+rVV10": {"on_each_member's_sign": {"agree": 2, "disagree": 0}, "on_each_pair's_order": {"agree": 1, "disagree": 0}, "mean_difference": -0.95, "mean_absolute_difference_as_percent_of_the_mean_size": 6.2, "mean_absolute_difference_in_changes_between_members_as_percent_of_their_mean_size": 21.6}}}, {"quantity": "the polarisation that reverses by the tetragonal structure, in μC/cm²", "methods_and_checks": ["DFT, from structures that the learned potential PET-MAD proposed. Each semilocal functional has its own relaxations, and any other method is a single point on those of r²SCAN+rVV10. A film is a bulk cell, strained from its own composition's stress-free polar phase. The nearest checks against measurements follow, for r²SCAN+rVV10. The polarisation by the tetragonal route, against spontaneous ones inferred from Y-doped HfO2 films: 12% off on 3 values (mark 20%). This met our marks. That polarisation, against √3 times the remanent one of (111) HfO2 films with Ce, Y or Zr: 2.1 times as large on 5 values (mark 20%); the changes are 46% off; 2 of 2 go the right way. This missed our marks. A remanent value counts only the part of a film that is polar and switches."], "members": [{"member": "n = 0 (Zr32O64)", "r²SCAN+rVV10": 53.7, "r²SCAN": 51.7, "PBEsol": 54.5, "LDA": 56.4}, {"member": "n = 1 (Zr31SrO63)", "r²SCAN+rVV10": 48.3, "r²SCAN": 46.5, "PBEsol": 49.0, "LDA": 50.6}, {"member": "n = 2 (Zr30Sr2O62)", "note": "No value, as the reversed state relaxed to a structure nearer to the tetragonal phase."}], "agreement": {"margin": 0.3, "all methods": {"on_each_member's_sign": {"agree": 2, "disagree": 0}, "on_each_pair's_order": {"agree": 1, "disagree": 0}}, "r²SCAN against r²SCAN+rVV10": {"on_each_member's_sign": {"agree": 2, "disagree": 0}, "on_each_pair's_order": {"agree": 1, "disagree": 0}, "mean_difference": -1.9, "mean_absolute_difference_as_percent_of_the_mean_size": 3.7, "mean_absolute_difference_in_changes_between_members_as_percent_of_their_mean_size": 3.7}, "PBEsol against r²SCAN+rVV10": {"on_each_member's_sign": {"agree": 2, "disagree": 0}, "on_each_pair's_order": {"agree": 1, "disagree": 0}, "mean_difference": 0.75, "mean_absolute_difference_as_percent_of_the_mean_size": 1.5, "mean_absolute_difference_in_changes_between_members_as_percent_of_their_mean_size": 1.9}, "LDA against r²SCAN+rVV10": {"on_each_member's_sign": {"agree": 2, "disagree": 0}, "on_each_pair's_order": {"agree": 1, "disagree": 0}, "mean_difference": 2.5, "mean_absolute_difference_as_percent_of_the_mean_size": 4.9, "mean_absolute_difference_in_changes_between_members_as_percent_of_their_mean_size": 7.4}}}, {"quantity": "the polarisation that reverses across the cation planes, in μC/cm²", "methods_and_checks": ["DFT, from structures that the learned potential PET-MAD proposed. Each semilocal functional has its own relaxations, and any other method is a single point on those of r²SCAN+rVV10. A film is a bulk cell, strained from its own composition's stress-free polar phase. The nearest checks against measurements follow, for r²SCAN+rVV10. The polarisation by the tetragonal route, against spontaneous ones inferred from Y-doped HfO2 films: 12% off on 3 values (mark 20%). This met our marks. That polarisation, against √3 times the remanent one of (111) HfO2 films with Ce, Y or Zr: 2.1 times as large on 5 values (mark 20%); the changes are 46% off; 2 of 2 go the right way. This missed our marks. A remanent value counts only the part of a film that is polar and switches."], "members": [{"member": "n = 0 (Zr32O64)", "r²SCAN+rVV10": 66.4, "r²SCAN": 67.8, "PBEsol": 66.2, "LDA": 66.1}, {"member": "n = 1 (Zr31SrO63)", "r²SCAN+rVV10": 64.5, "r²SCAN": 65.9, "PBEsol": 64.6, "LDA": 64.6}, {"member": "n = 2 (Zr30Sr2O62)", "r²SCAN+rVV10": 62.3, "r²SCAN": 63.5, "PBEsol": 62.5, "LDA": 62.7}], "agreement": {"margin": 0.3, "all methods": {"on_each_member's_sign": {"agree": 3, "disagree": 0}, "on_each_pair's_order": {"agree": 3, "disagree": 0}}, "r²SCAN against r²SCAN+rVV10": {"on_each_member's_sign": {"agree": 3, "disagree": 0}, "on_each_pair's_order": {"agree": 3, "disagree": 0}, "mean_difference": 1.33, "mean_absolute_difference_as_percent_of_the_mean_size": 2.1, "mean_absolute_difference_in_changes_between_members_as_percent_of_their_mean_size": 4.9}, "PBEsol against r²SCAN+rVV10": {"on_each_member's_sign": {"agree": 3, "disagree": 0}, "on_each_pair's_order": {"agree": 3, "disagree": 0}, "mean_difference": 0.0333, "mean_absolute_difference_as_percent_of_the_mean_size": 0.3, "mean_absolute_difference_in_changes_between_members_as_percent_of_their_mean_size": 9.8}, "LDA against r²SCAN+rVV10": {"on_each_member's_sign": {"agree": 3, "disagree": 0}, "on_each_pair's_order": {"agree": 3, "disagree": 0}, "mean_difference": 0.0667, "mean_absolute_difference_as_percent_of_the_mean_size": 0.4, "mean_absolute_difference_in_changes_between_members_as_percent_of_their_mean_size": 17.1}}}]}